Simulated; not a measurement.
{"formula": "HfPd7As2", "space_group": "I4/mmm", "property": "optical response and colour of a metal", "method": {"name": "r²SCAN", "program": "dft", "known_error": "In our tests on 21 metals, its reflectance near 633 nm missed the measured one by 4 percentage points in the median, but by 19 to 28 in copper, TiN and AuAl₂, and in an earlier test by 38 in VN."}, "notes": ["The spectrum is that of independent particles, without local fields or spin–orbit coupling. The free electrons' damping isn't calculated, but taken as 0.1 eV. The transitions between bands are smeared by 0.1 eV, and their lifetimes, which would smooth peaks and dips, are left out.", "A reflectance is a flat surface's at normal incidence, and the colour is that of its mirror reflection in daylight. They and ε are means over polarisations. The film is free-standing and has that mean ε, and the sunlight is AM1.5G. The sphere is far smaller than the wavelength, and a value for a range is a mean over photon energy. The dip is the lowest clear local minimum from 390 to 750 nm, and its place is only rough.", "The lowest plasmon is taken as the first energy at which ε₁ rises through zero with an ε₂ under 2, or under 5 if that zero is sharp."], "values": {"unscreened_plasma_energy_of_free_electrons_eV": 3.83, "least_unscreened_plasma_energy_over_polarisations_eV": 3.2, "polarisation_of_plasmon_and_onset": "across c", "lowest_plasmon_eV": null, "interband_onset_eV": null, "reflectance_percent": {"450 nm": 57, "550 nm": 54, "633 nm": 57, "650 nm": 57}, "permittivity_at_633_nm": {"ε1": 1.6, "ε2": 29}, "dip_in_reflectance": {"wavelength_nm": 530, "reflectance_percent": 53}, "interband_ε2": {"0.5 eV": 31, "0.75 eV": 21, "1 eV": 20, "1.25 eV": 15, "1.5 eV": 22, "2 eV": 27, "3 eV": 11, "5 eV": 8.3}, "colour_CIELAB": {"L*": 79, "a*": 2, "b*": -1, "C*": 3}, "sunlight_absorbed_by_an_opaque_piece_percent": 45, "daylight_through_a_10_nm_film_percent": 19, "width_of_hyperbolic_range_eV": 0.0, "absorption_of_a_small_sphere_in_water_um2_per_um3": {"400 to 700 nm": 14, "700 to 1350 nm": 4.6}, "mean_interband_ε2_from_800_to_2500_nm": 20}, "structure": {"cell": {"a": 4.057, "c": 19.941}, "sites": [["Hf", "2a", 0, 0, 0], ["Pd", "2b", 0, 0, 0.5], ["Pd", "4d", 0, 0.5, 0.25], ["Pd", "8g", 0, 0.5, 0.0979], ["As", "4e", 0, 0, 0.3258]], "relaxed_in": "r²SCAN", "starting_structure": "a calculated one from the Alexandria database"}, "ground_state": {"method": "r²SCAN", "program": "dft", "energy_above_hull_meV_per_atom": 11, "magnetic_order": "none"}, "notes_on_the_results": {"notes": ["The free electrons' plasma energy is 3.83 eV (4.1 across c and 3.2 along c). The plasmon is given for light polarised across c, where the crystal conducts best. That polarisation's ε₁ first rises through zero at 1.11 eV, but with an ε₂ of 18 that is too damped to count as a plasmon. That polarisation has no plasmon up to 24 eV.", "Up to 8 eV, the mean ε₂ of the transitions between bands has a local peak of 32 at 1.8 eV. For light polarised across c, the ε₂ of the transitions between bands is already over 1 at 0.3 eV, the lowest energy that is looked at, so no onset is given.", "At 633 nm, by axis, ε is 0.62 + 19i across c and 3.6 + 48i along c. Depending on the polarisation, it reflects 52% across c and 66% along c, a contrast of 14 points.", "The absorption of a small sphere of it in water has no strong, clear peak between 0.5 and 5 eV, but rises to 61 μm² per μm³ by 5 eV. The sphere's plasmon needs ε₁ near −3.5 and a small ε₂.", "From 3.09 eV to 3.74 eV, ε₁ is negative for one polarisation and positive for another, and that is the widest of several such stretches. But to count as hyperbolic it has to be larger in size than ε₂ in both, and no such range is 0.05 eV wide. Within that stretch it comes nearest at 3.53 eV, where ε is 1.7 + 11i across c and −1.4 + 8.8i along c."]}, "run_times": {"this_property": ["r²SCAN single point with independent-particle optics (10 atoms, 512 k-points, 183 bands, k·p interpolation between the k-points): 3.1 min on 4 vCPUs (AMD EPYC)."]}}